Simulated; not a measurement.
{"formula": "Na2CrSiO4(CO3)", "space_group": "P2_1/m", "property": "Bader charges", "method": {"name": "r²SCAN+U (U = 1 eV on Cr), with Bader's analysis of the density", "program": "our DFT code", "known_error": "In our tests on over 100 crystals, our DFT code's and VASP's mean charges of an element differed by 0.01 e in the median, and by about 0.3 e at most, in perchlorates, where our DFT code's match a calculation with all the electrons."}, "notes": ["Sites are numbered by element in the order of the structure's list, and are given only where an element's atoms differ by 0.05 e or more.", "A Bader charge is not an oxidation state: in a salt it's usually smaller, and in an alloy it also counts how the atoms share the space.", "Our own script averages the atoms' charges, and gives any maximum of the density on a bond between two like atoms of a non-metal or metalloid to those atoms.", "The remaining notes are on the crystal's structure and ground state.", "r²SCAN+U can choose the wrong magnetic order, or give one to a crystal that really has none."], "caution": "The crystal's structure or ground state is in some doubt; see the notes after the results.", "values": {"mean_charges_e": {"Na": 0.9, "Cr": 2.12, "Si": 3.31, "C": 2.38, "O": -1.37}, "charges_of_unlike_sites_e": {"O1": -1.23, "O2": -1.34, "O3": -1.52, "O4": -1.24, "O5": -1.43, "O6": -1.43}, "mean_basin_volumes_Å3": {"Na": 8.4, "Cr": 7.0, "Si": 2.8, "C": 3.4, "O": 16.0}}, "structure": {"cell": {"a": 5.144, "b": 6.354, "c": 8.928, "beta": 91.31}, "sites": [["Na", "4f", 0.2431, 0.0117, 0.2651], ["Cr", "2e", 0.196, 0.25, 0.8487], ["Si", "2e", 0.7002, 0.25, 0.0725], ["C", "2e", 0.2766, 0.25, 0.5811], ["O", "2e", 0.0464, 0.25, 0.6395], ["O", "2e", 0.3173, 0.25, 0.4451], ["O", "2e", 0.3876, 0.25, 0.0409], ["O", "2e", 0.4618, 0.25, 0.6845], ["O", "2e", 0.8613, 0.25, 0.9167], ["O", "4f", 0.2156, 0.5422, 0.8313]], "relaxed_in": "r²SCAN+U (U = 1 eV on Cr)", "starting_structure": "a calculated one from the Materials Project"}, "ground_state": {"method": "r²SCAN+U", "program": "our DFT code", "energy_above_hull_meV_per_atom": 78, "magnetic_order": "ferromagnetic", "kind_of_order_is_decided_in_this_method": false}, "notes_on_the_results": {"notes": ["The basins leave out 3% of the cell, where the density is under 0.001 electrons per bohr³.", "The remaining notes are on the crystal's structure and ground state.", "The magnetic order is undecided, since the lowest states are too close to rank with confidence.", "In our tests on oxides of tetravalent or pentavalent Cr, so narrow a gap in r²SCAN with a U was typically a quarter of HSE06's. So it may be several times too narrow, though the only one that we could set against measurement was too wide."]}, "run_times": {"this_property": ["Our DFT code, r²SCAN+U single point with Bader charges (24 atoms, 192 k-points, spin-polarised): 1.7 min on 16 vCPUs (Intel Xeon)."]}}